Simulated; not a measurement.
{"formula": "Ti2CS", "space_group": "P6_3/mmc", "property": "relaxed structure and ground state", "method": {"name": "revPBE", "program": "dft", "in_general": "The crystal is relaxed with density functional theory in a plane-wave PAW code, using revPBE, a GGA functional, with spin. DFT starts from a learned potential's guess (PET-MAD or PET-OMat) where that lies near the starting structure, and from the starting structure too where the guess goes far. A few collinear magnetic orders are tried wherever a moment survives, and the relaxation keeps the starting symmetry unless such an order lowers it. All this is at 0 K, for perfectly ordered crystals, without zero-point energy, spin–orbit coupling, a Hubbard U or long-range dispersion forces."}, "structure": {"cell": {"a": 3.22, "c": 11.317}, "sites": [["Ti", "4f", "1/3", "2/3", 0.5989], ["C", "2a", 0, 0, 0], ["S", "2c", "1/3", "2/3", 0.25]], "relaxed_in": "revPBE", "starting_structure": "a measured one from the Crystallography Open Database", "before_relaxation": {"space_group": "P6_3/mmc", "cell": {"a": 3.21, "c": 11.2}, "sites": [["Ti", "4f", "1/3", "2/3", 0.599], ["C", "2a", 0, 0, 0], ["S", "2c", "1/3", "2/3", 0.25]]}}, "values": {"volume_Å3_per_atom": 12.7, "density_g_per_cm3": 4.57, "formation_energy_eV_per_atom": -1.201, "band_gap_eV": 0.0, "magnetic_order": "none"}, "measured": ["Measured at an unlisted temperature: a = 3.210 Å and c = 11.200 Å (Wyckoff, Crystal Structures, volume 1, 1963; COD 9008971). The relaxed volume is 1.7% larger. In the measured cell, the relaxed fractional coordinates put every atom within 0.01 Å of its measured place."], "notes_on_the_results": {"notes": ["Relaxed Ti₂CS: space group P6_3/mmc, 8 atoms in the primitive cell, 12.70 Å³ per atom, 4.57 g/cm³", "Neighbours: Ti has 3 C at 2.17 Å, 3 S at 2.53 Å and 10 Ti (3 at 2.91, 6 at 3.22 and 1 at 3.42 Å) [TiC₃S₃ octahedron, angles 79 to 96°]. C has 6 Ti at 2.17 Å. S has 6 Ti at 2.53 Å.", "Formation energy: −1.201 eV per atom, from hcp Ti (space group P6_3/mmc), graphite (space group P6_3/mmc) and orthorhombic S₈ (space group Fddd).", "Magnetism: no moments. No lower state came from starting with parallel spins.", "Band gap (revPBE): none, so it is a metal. Its electrons could fill whole bands, but these overlap the next by at least 0.82 eV. The density of states at the Fermi level, averaged over about 0.1 eV, is 0.25 per eV per atom."]}, "run_times": {"this_calculation": ["revPBE single point, 5 runs (8 atoms): from 3 s (484 k-points, light settings) to 14 s (484 k-points, spin-polarised, light settings) on 4 vCPUs (Intel Xeon), summing to 35 s.", "revPBE relaxation (8 atoms, 576 k-points, 5 steps): 24 s on 4 vCPUs (Intel Xeon).", "revPBE single point with band energies (8 atoms, 576 k-points, bands at 184 k-points): 6 s on 4 vCPUs (AMD EPYC).", "Together these used 4.3 vCPU-minutes."]}}